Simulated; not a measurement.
{"formula": "Ti10GeSb6", "space_group": "P-31m", "property": "Mössbauer parameters", "of": {"nucleus": "121Sb"}, "method": {"name": "r²SCAN", "program": "dft", "known_error": "In our tests its isomer shifts missed 16 measured ones by 0.5 mm/s on average, and its quadrupole couplings missed 83 measured ones of various elements, three of them Sb's, by 10% in the median."}, "notes": ["The parameters are for atoms at rest. Velocities are for the γ ray of 37.13 keV. The coupling is eQVzz, for the ground level's tabulated quadrupole moment Q of −543 mb (Stone, IAEA, INDC(NDS)-0833, 2021).", "The isomer shift is against InSb, from the density at the nucleus by a straight line that is fitted to the measured shifts of 16 sites. In our tests that line put InSb itself at +0.47 mm/s, and not at zero. How well it ranks similar crystals hasn't been tested.", "Spin–orbit coupling is left out, which can move the gradients at and beside Sb. In our tests it moved some heavy elements' by next to nothing, and Bi's in Bi₂Se₃ by over half.", "Where the asymmetry is near 1, the signs and Vzz's axis say little."], "structure": {"cell": {"a": 8.095, "c": 5.494}, "sites": [["Ti", "2c", "1/3", "2/3", 0], ["Ti", "2d", "1/3", "2/3", 0.5], ["Ti", "6k", 0.2581, 0, 0.2635], ["Ge", "1a", 0, 0, 0], ["Sb", "6k", 0.3884, 0, 0.7503]], "relaxed_in": "r²SCAN", "starting_structure": "a calculated one from the Alexandria database"}, "values": {"sites": {"Sb": {"isomer_shift_mm_per_s": 1.97, "quadrupole_coupling_mm_per_s": -4.39, "Vzz_1e21_V_per_m2": 10.0, "asymmetry": 0.83, "Vzz_axis": "towards a neighbouring Ti"}}}, "ground_state": {"method": "r²SCAN", "program": "dft", "energy_above_hull_meV_per_atom": 0, "magnetic_order": "none"}, "notes_on_the_results": {"notes": ["By Löwdin's projections, Sb's valence shell holds 1.52 s and 3.79 p electrons, of which the p orbital along the axis of Vzz holds 1.21 electrons, and the two across it 1.29 each on average. These counts move charge from anions to cations, so they compare only between sites with like neighbours, and to about 0.03 electron. In our tests an imbalance of under 0.2 electron followed the gradient poorly. In a few test crystals an s electron was worth about −19 mm/s of shift, and a p electron +1."]}, "run_times": {"this_property": ["r²SCAN single point with electric field gradients, 2 runs (17 atoms): 10 s (324 k-points) and 23 s (768 k-points) on 16 vCPUs (AMD EPYC).", "r²SCAN single point (17 atoms, 324 k-points): 25 s on 16 vCPUs (AMD EPYC).", "Together these used 15 vCPU-minutes."]}}